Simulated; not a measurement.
{"formula": "Y3RuAl3Sn2", "space_group": "P-62m", "property": "vacancy", "of": {"defect": "Al vacancy", "charge": 0}, "method": {"name": "r²SCAN supercell, relaxed in a fixed cell", "program": "dft", "known_error": "In 25 pure metals the vacancy's energy was 0.3 eV from the measured one on average and up to 1.1 eV off; no alloy or metallic compound was checked, and of magnetic compounds only two oxides, whose O vacancies were 0.3 and 0.9 eV too high."}, "notes": ["It is in a supercell of 54 atoms that repeats every 11.3 Å.", "In the compound the chemical potential of Al is at most its element's, and wherever it is lower, the vacancy costs less by as much.", "The values leave out spin–orbit coupling."], "values": {"formation_energy_with_its_atom_put_in_its_element_eV": 2.19, "the_same_with_no_atom_moved_eV": 2.41, "element_as": "fcc Al (space group Fm-3m)", "change_of_net_moment_muB": 0.0}, "structure": {"cell": {"a": 7.233, "c": 4.362}, "sites": [["Y", "3f", 0.3967, 0, 0], ["Ru", "1a", 0, 0, 0], ["Al", "3g", 0.7843, 0, 0.5], ["Sn", "2d", "1/3", "2/3", 0.5]], "relaxed_in": "r²SCAN", "starting_structure": "a calculated one from the Alexandria database"}, "ground_state": {"method": "r²SCAN", "program": "dft", "energy_above_hull_meV_per_atom": 51, "magnetic_order": "none"}, "notes_on_the_results": {"notes": ["Relaxing moves the nearest atoms: 2 Ru by 0.17 Å outwards; 2 Al by under 0.01 Å; 2 Sn by 0.02 Å inwards.", "A learned potential (PET-OMat) gave DFT its first guess, and found no other low minimum by pushing the atoms around this vacancy."]}, "run_times": {"this_property": ["The learned potential PET-OMat, relaxations of a supercell with a vacancy (53 atoms, 1 defect position): 35 s on 16 vCPUs (AMD EPYC).", "r²SCAN relaxation in a fixed cell, 2 runs (16 k-points, 5 steps): 45 s (54 atoms) and 78 s (53 atoms) on 16 vCPUs (Intel Xeon).", "r²SCAN single point, 4 runs (53 atoms): from 21 s (16 k-points) to 2.0 min (5×5×5 k-mesh) on 16 vCPUs (Intel Xeon), summing to 4.9 min.", "r²SCAN single point, 2 runs (9 atoms): 10 s (96 k-points) and 38 s (750 k-points) on 4 vCPUs (Intel Xeon).", "Together these used 2.1 vCPU-hours.", "Its runs, timed or not, include those on the perfect crystal, but not any shared ones behind its element's energy."]}}